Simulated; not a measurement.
{"formula": "Co5FeO12", "space_group": "C2/m", "property": "Bader charges", "method": {"name": "r²SCAN+U+rVV10 (U = 2.3 eV on Co and 2.5 eV on Fe), with Bader's analysis of the density", "program": "our DFT code", "known_error": "In our tests on over 100 crystals, our DFT code's and VASP's mean charges of an element differed by 0.01 e in the median, and by about 0.3 e at most, in perchlorates, where our DFT code's match a calculation with all the electrons."}, "notes": ["Sites are numbered by element in the order of the structure's list, and are given only where an element's atoms differ by 0.05 e or more.", "A range is over the atoms of one site, which the magnetic order or its distortion makes unlike.", "A Bader charge is not an oxidation state: in a salt it's usually smaller, and in an alloy it also counts how the atoms share the space.", "Our own script averages the atoms' charges, and gives any maximum of the density on a bond between two like atoms of a non-metal or metalloid to those atoms.", "The remaining notes are on the crystal's structure and ground state.", "In our tests on oxides, the gap in r²SCAN with a U missed measured ones by 0.5 eV on average, and was about as often too wide as too narrow.", "r²SCAN+U+rVV10 can choose the wrong magnetic order, or give one to a crystal that really has none."], "caution": "The crystal's structure or ground state is in some doubt; see the notes after the results.", "structure": {"cell": {"a": 4.864, "b": 8.424, "c": 8.847, "beta": 100.55}, "sites": [["Co", "2a", 0, 0, 0], ["Co", "4g", 0, 0.3333, 0], ["Co", "4h", 0, 0.1667, 0.5], ["Fe", "2d", 0, 0.5, 0.5], ["O", "4i", 0.1328, 0, 0.3918], ["O", "4i", 0.2979, 0, 0.8933], ["O", "8j", 0.2023, 0.1668, 0.1067], ["O", "8j", 0.1295, 0.3344, 0.3918]], "relaxed_in": "r²SCAN+U+rVV10 (U = 2.3 eV on Co and 2.5 eV on Fe)", "starting_structure": "a calculated one from the Materials Project"}, "values": {"mean_charges_e": {"Co": 1.65, "Fe": 1.99, "O": -0.85}, "charges_of_unlike_sites_e": {"Co1": 1.69, "Co2": 1.69, "Co3": {"from": 1.53, "to": 1.67}}, "mean_basin_volumes_Å3": {"Co": 6.8, "Fe": 6.4, "O": 11.5}}, "ground_state": {"method": "r²SCAN+U+rVV10", "program": "our DFT code", "energy_above_hull_meV_per_atom": 214, "magnetic_order": "ferrimagnetic", "kind_of_order_is_decided_in_this_method": false}, "notes_on_the_results": {"notes": ["The remaining notes are on the crystal's structure and ground state.", "The magnetic order is undecided, since the lowest states are too close to rank with confidence."]}, "run_times": {"this_property": ["Our DFT code, r²SCAN+U+rVV10 single point with Bader charges (18 atoms, 256 k-points, spin-polarised): 79 s on 16 vCPUs (AMD EPYC)."]}}